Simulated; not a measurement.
{"formula": "Zn2TeS", "space_group": "Cm", "property": "surface energy and band edges", "of": {"face": "(1 0 0)", "terminations": ["half a plane of Te, with Zn at 2.24 Å beneath it as cut", "half a plane of Te, with S at 0.12 Å beneath it as cut"]}, "method": {"name": "r²SCAN on a slab", "program": "dft"}, "notes": ["The cut leaves half of one plane on each side, and a face that ends in a whole plane can have very different values.", "The cut breaks 7.0 Zn–Te (2.60 to 2.64 Å) and 3.5 Zn–S (2.36 Å) bonds per nm², for the two new faces together.", "The slab's two sides differ, so its energy and stress are their means, and any pair of numbers is in the order of the terminations.", "The slab is bare and stoichiometric. A learned potential (PET-OMat) chose its cut.", "The values leave out spin–orbit coupling.", "The remaining notes are on the crystal's structure and ground state.", "The gap in r²SCAN is typically 20 to 30% too narrow, by our tests."], "caution": "Some of these results are doubtful; see the notes after them.", "structure": {"cell": {"a": 13.464, "b": 4.078, "c": 7.037, "beta": 100.39}, "sites": [["Zn", "2a", 0, 0, 0], ["Zn", "2a", 0.2278, 0, 0.748], ["Zn", "2a", 0.4718, 0, 0.4433], ["Zn", "2a", 0.7437, 0, 0.2031], ["Te", "2a", 0.4256, 0, 0.7915], ["Te", "2a", 0.6692, 0, 0.5256], ["S", "2a", 0.1784, 0, 0.0482], ["S", "2a", 0.921, 0, 0.275]], "relaxed_in": "r²SCAN", "starting_structure": "a calculated one from the Alexandria database", "slab": {"atoms": 48, "thickness_A": 19.9, "surface_cell": {"a": 7.04, "b": 8.16, "gamma": 90.0}}}, "values": {"mean_surface_energy_J_per_m2": null, "ionisation_energy_eV": null, "electron_affinity_eV": null}, "ground_state": {"method": "r²SCAN", "program": "dft", "energy_above_hull_meV_per_atom": 50, "magnetic_order": "none"}, "notes_on_the_results": {"notes": ["As cut, the slab has an electric field inside, from a polar cut or from charge that passes between its sides, and it wasn't relaxed. Another termination of this face needn't have one. Such a field tilts a slab's levels, and makes its energy depend on its thickness. So its figures are unreliable, and none is given as a value."], "on_the_method": {"known_error": "None applies, since it gives no value."}}, "run_times": {"this_property": ["The learned potential PET-OMat, first guess at the structure, which DFT may not use (8 atoms): 9 s on 4 vCPUs (AMD EPYC).", "The learned potential PET-OMat, screening and relaxations of candidate slabs, 4 runs (at most 128 atoms): from 57 s (1 face) to 4.4 min (15 faces) on 16 vCPUs (AMD EPYC), summing to 8.4 min.", "r²SCAN relaxation in a fixed cell (40 atoms, 6 k-points, cell with vacuum, 4 steps): 3.2 min on 4 vCPUs (Intel Xeon Platinum 8259CL).", "r²SCAN relaxation in a fixed cell (48 atoms, 6 k-points, cell with vacuum, 5 steps): 46 s on 16 vCPUs (AMD EPYC).", "r²SCAN single point, 3 runs: from 7 s (8 atoms, 72 k-points) to 53 s (40 atoms, 6 k-points, cell with vacuum) on 4 vCPUs (Intel Xeon), summing to 91 s.", "r²SCAN single point (48 atoms, 6 k-points, cell with vacuum): 24 s on 16 vCPUs (AMD EPYC).", "r²SCAN relaxation in a fixed cell, 2 runs (6 k-points, cell with vacuum, 5 steps): 72 s (64 atoms) and 1.9 min (72 atoms) on 16 vCPUs (Intel Xeon).", "r²SCAN single point, 13 runs: from 19 s (64 atoms, 6 k-points, cell with vacuum) to 7.0 min (48 atoms, 56 k-points, cell with vacuum) on 16 vCPUs, summing to 22 min.", "r²SCAN single point, 4 runs: from 18 s (8 atoms, 75 k-points) to 45 s (48 atoms, 2 k-points, cell with vacuum) on 4 vCPUs (Intel Xeon), summing to 2.1 min.", "r²SCAN single point with band energies, 2 runs (6 k-points, bands at 17 k-points, cell with vacuum): 64 s (64 atoms) and 2.8 min (72 atoms) on 16 vCPUs.", "r²SCAN single point with band energies, 2 runs (8 atoms, bands at 1 k-point): 9 s (36 k-points) and 11 s (64 k-points) on 4 vCPUs (Intel Xeon).", "HSE06 single point with band energies (8 atoms, 64 k-points, bands at 1 k-point): 23 s on 16 vCPUs (Intel Xeon).", "HSE06 single point, 2 runs (2 k-points, cell with vacuum): 89 s (40 atoms) and 93 s (48 atoms) on 16 vCPUs (Intel Xeon).", "Together these used 12 vCPU-hours.", "These runs were for 6 cuts of its faces together."]}}